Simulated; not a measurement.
{"formula": "C14H12ClNO3", "space_group": "P-1", "property": "electric field gradients and quadrupole couplings", "method": {"name": "r²SCAN+rVV10", "program": "dft", "known_error": "In our tests on 74 crystals, 83 quadrupole couplings of various elements lay typically 10% from the measured ones, and within 25% four times in five, though small ones can be far off."}, "notes": ["The gradients are for atoms at rest. Vzz is the tensor's principal value of largest size. A coupling is the size of eQVzz/h, for the isotope's tabulated quadrupole moment Q (Stone, IAEA, INDC(NDS)-0833, 2021). A site's number counts its element's sites in the structure's order.", "Our tests had no ²H, and no ¹⁴N in a molecule. Where water or a CH₃, NH₃ or NH₄ group turns, a measured coupling is an average, and can be far smaller.", "The remaining notes are on the crystal's structure and ground state.", "In a crystal of molecules, the gap in r²SCAN+rVV10 was typically 35 to 45% narrower than by G₀W₀ in our tests."], "caution": "Some of these results are doubtful; see the notes after them.", "values": {"sites": {"C1": {"Vzz_1e21_V_per_m2": 0.66, "asymmetry": 0.6}, "C2": {"Vzz_1e21_V_per_m2": -3.65, "asymmetry": 0.24}, "C3": {"Vzz_1e21_V_per_m2": 2.65, "asymmetry": 0.14}, "C4": {"Vzz_1e21_V_per_m2": -2.73, "asymmetry": 0.26}, "C5": {"Vzz_1e21_V_per_m2": 4.12, "asymmetry": 0.6}, "C6": {"Vzz_1e21_V_per_m2": 2.55, "asymmetry": 0.17}, "C7": {"Vzz_1e21_V_per_m2": 3.98, "asymmetry": 0.42}, "C8": {"Vzz_1e21_V_per_m2": -4.38, "asymmetry": 0.1}, "C9": {"Vzz_1e21_V_per_m2": 2.59, "asymmetry": 0.14}, "C10": {"Vzz_1e21_V_per_m2": -3.53, "asymmetry": 0.7}, "C11": {"Vzz_1e21_V_per_m2": 1.39, "asymmetry": 0.35}, "C12": {"Vzz_1e21_V_per_m2": 0.96, "asymmetry": 0.54}, "C13": {"Vzz_1e21_V_per_m2": 2.71, "asymmetry": 0.25}, "C14": {"Vzz_1e21_V_per_m2": 1.32, "asymmetry": 0.7}, "H1": {"Vzz_1e21_V_per_m2": 2.86, "asymmetry": 0.07, "isotope": "2H", "quadrupole_coupling_size_MHz": 0.198, "highest_NQR_line_MHz": 0.152}, "H2": {"Vzz_1e21_V_per_m2": 2.21, "asymmetry": 0.2, "isotope": "2H", "quadrupole_coupling_size_MHz": 0.153, "highest_NQR_line_MHz": 0.122}, "H3": {"Vzz_1e21_V_per_m2": 2.91, "asymmetry": 0.07, "isotope": "2H", "quadrupole_coupling_size_MHz": 0.201, "highest_NQR_line_MHz": 0.155}, "H4": {"Vzz_1e21_V_per_m2": 2.83, "asymmetry": 0.06, "isotope": "2H", "quadrupole_coupling_size_MHz": 0.196, "highest_NQR_line_MHz": 0.15}, "H5": {"Vzz_1e21_V_per_m2": 2.8, "asymmetry": 0.03, "isotope": "2H", "quadrupole_coupling_size_MHz": 0.193, "highest_NQR_line_MHz": 0.146}, "H6": {"Vzz_1e21_V_per_m2": 2.74, "asymmetry": 0.03, "isotope": "2H", "quadrupole_coupling_size_MHz": 0.189, "highest_NQR_line_MHz": 0.144}, "H7": {"Vzz_1e21_V_per_m2": 2.81, "asymmetry": 0.07, "isotope": "2H", "quadrupole_coupling_size_MHz": 0.194, "highest_NQR_line_MHz": 0.149}, "H8": {"Vzz_1e21_V_per_m2": 2.79, "asymmetry": 0.05, "isotope": "2H", "quadrupole_coupling_size_MHz": 0.193, "highest_NQR_line_MHz": 0.147}, "H9": {"Vzz_1e21_V_per_m2": 2.8, "asymmetry": 0.05, "isotope": "2H", "quadrupole_coupling_size_MHz": 0.193, "highest_NQR_line_MHz": 0.147}, "H10": {"Vzz_1e21_V_per_m2": 2.73, "asymmetry": 0.04, "isotope": "2H", "quadrupole_coupling_size_MHz": 0.189, "highest_NQR_line_MHz": 0.143}, "H11": {"Vzz_1e21_V_per_m2": 2.83, "asymmetry": 0.09, "isotope": "2H", "quadrupole_coupling_size_MHz": 0.196, "highest_NQR_line_MHz": 0.151}, "H12": {"Vzz_1e21_V_per_m2": 2.82, "asymmetry": 0.04, "isotope": "2H", "quadrupole_coupling_size_MHz": 0.195, "highest_NQR_line_MHz": 0.148}, "O1": {"Vzz_1e21_V_per_m2": 14.8, "asymmetry": 0.16, "isotope": "17O", "quadrupole_coupling_size_MHz": 9.13, "highest_NQR_line_MHz": 2.73}, "O2": {"Vzz_1e21_V_per_m2": -14.1, "asymmetry": 0.18, "isotope": "17O", "quadrupole_coupling_size_MHz": 8.75, "highest_NQR_line_MHz": 2.61}, "O3": {"Vzz_1e21_V_per_m2": -14.6, "asymmetry": 0.35, "isotope": "17O", "quadrupole_coupling_size_MHz": 9.01, "highest_NQR_line_MHz": 2.64}, "N": {"Vzz_1e21_V_per_m2": 4.78, "asymmetry": 0.85, "isotope": "14N", "quadrupole_coupling_size_MHz": 2.36, "highest_NQR_line_MHz": 2.28}, "Cl": {"Vzz_1e21_V_per_m2": 34.6, "asymmetry": 0.12, "Vzz_axis": "towards a neighbouring C", "isotope": "35Cl", "quadrupole_coupling_size_MHz": 68.4, "highest_NQR_line_MHz": 34.3}}}, "structure": {"cell": {"a": 7.226, "b": 8.115, "c": 10.443, "alpha": 100.45, "beta": 101.62, "gamma": 90.43}, "sites": [["C", "2i", 0.0162, 0.0606, 0.181], ["C", "2i", 0.1053, 0.1878, 0.1306], ["C", "2i", 0.1015, 0.5639, 0.3441], ["C", "2i", 0.1277, 0.7361, 0.391], ["C", "2i", 0.1302, 0.9642, 0.2648], ["C", "2i", 0.1782, 0.4525, 0.4242], ["C", "2i", 0.1884, 0.9668, 0.8529], ["C", "2i", 0.2051, 0.7364, 0.9728], ["C", "2i", 0.2293, 0.7971, 0.5196], ["C", "2i", 0.2813, 0.515, 0.551], ["C", "2i", 0.2935, 0.8557, 0.9298], ["C", "2i", 0.2997, 0.6141, 0.0501], ["C", "2i", 0.3086, 0.6862, 0.5999], ["C", "2i", 0.339, 0.9895, 0.306], ["H", "2i", 0.0207, 0.5177, 0.2445], ["H", "2i", 0.1021, 0.1668, 0.7342], ["H", "2i", 0.1553, 0.3187, 0.3893], ["H", "2i", 0.2466, 0.9311, 0.5577], ["H", "2i", 0.2553, 0.6248, 0.1452], ["H", "2i", 0.2603, 0.4854, 0.998], ["H", "2i", 0.3899, 0.7313, 0.6994], ["H", "2i", 0.3771, 0.1142, 0.3664], ["H", "2i", 0.3994, 0.8957, 0.3623], ["H", "2i", 0.4026, 0.985, 0.2193], ["H", "2i", 0.4464, 0.8663, 0.9514], ["H", "2i", 0.4522, 0.6355, 0.0687], ["O", "2i", 0.014, 0.7164, 0.9476], ["O", "2i", 0.2722, 0.2265, 0.1477], ["O", "2i", 0.2739, 0.0797, 0.8159], ["N", "2i", 0.0438, 0.8445, 0.306], ["Cl", "2i", 0.3714, 0.3751, 0.6527]], "relaxed_in": "r²SCAN+rVV10", "starting_structure": "a measured one from the Crystallography Open Database"}, "ground_state": {"method": "r²SCAN+rVV10", "program": "dft", "energy_above_hull_meV_per_atom": 246, "magnetic_order": "none"}, "notes_on_the_results": {"notes": ["By Löwdin's projections, Cl's p orbital along the axis of Vzz holds 1.27 electrons, and the two across it 1.94 each on average. These counts move charge from anions to cations, so they compare only between sites with like neighbours, and to about 0.03 electron. In our tests such counts followed large changes of a gradient, but not always those of about 10%.", "Where the asymmetry is near 1, Vzz's sign and axis say little."]}, "run_times": {"this_property": ["r²SCAN+rVV10 single point with electric field gradients (62 atoms, 72 k-points): 35 s on 16 vCPUs (Intel Xeon).", "r²SCAN+rVV10 single point (62 atoms, 72 k-points): 68 s on 16 vCPUs (Intel Xeon).", "Together these used 27 vCPU-minutes."]}}